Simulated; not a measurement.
{"formula": "SrSiO3", "space_group": "Pm-3m", "property": "point defect", "of": {"defect": "Co on Sr's site"}, "method": {"name": "r²SCAN supercell at one k-point, searched from several starting structures in PBEsol, relaxed in VASP, given its energies by single points in our DFT code, corrected for its size, and set against HSE06's band edges", "program": "VASP 6.6.1 for the supercells' structures, with our DFT code for their energies, our DFT code for the band edges and the permittivity, and pydefect 0.10.1 for the correction", "known_error": "Twenty-nine levels of Ti to Cu, nearly all in tetrahedral semiconductors, were 0.2 eV from measured ones on average, but both in gaps of over 3.5 eV were 0.8 too high; formation energies were 0.5 eV off for Schottky and Frenkel pairs, nearly all in halides, and a like calculation of neutral oxygen vacancies was 0.8 eV off. All those tests but the oxygen vacancies' had VASP's energies for the supercells, and not our DFT code's. The cells weren't relaxed again in our DFT code, which would usually change the energies only slightly. A capture's relaxation and emission peak are more sensitive to that."}, "notes": ["The remaining notes are on the crystal's structure and ground state.", "The gap in r²SCAN is typically 20 to 30% too narrow, by our tests."], "caution": "Some of these results are doubtful; see the notes after them.", "structure": {"cell": {"a": 3.658}, "sites": [["Sr", "1a", 0, 0, 0], ["Si", "1b", 0.5, 0.5, 0.5], ["O", "3c", 0, 0.5, 0.5]], "relaxed_in": "r²SCAN", "starting_structure": "a calculated one from the Materials Project"}, "values": {"host_band_gap_eV": 4.71, "stable_charges": [1, 0, -1], "further_charges_may_be_stable": true, "transition_levels": [{"charges": "+1/0", "above_valence_band_eV": 1.15, "below_conduction_band_eV": 3.56}, {"charges": "0/-1", "above_valence_band_eV": 4.08, "below_conduction_band_eV": 0.63}], "formation_energy_with_fermi_level_at_valence_band_top_eV": {"+3": 0.98, "+1": 0.84, "0": 1.99, "-1": 6.07}, "formation_energy_with_fermi_level_in_mid_gap_eV": 1.99, "growth_for_these_energies": {"favours_the_defect": "most", "chemical_potentials_from_elements_at_0_K_eV": {"Co": -1.77, "Sr": -5.91}, "in_equilibrium_with": ["the phases into which the crystal would decompose, in its place", "solid SiO₂ from the Materials Project", "solid Sr₂SiO₄ from the Materials Project", "solid Sr₂CoSi₂O₇ from the Materials Project"]}, "unpaired_electrons": {"+1": null, "0": 3, "-1": 2}, "capture_of_a_carrier": {"charge_before": 1, "captures": "electron", "zero_phonon_line_eV": 3.56, "relaxation_energy_eV": null, "mean_phonon_energy_meV": null, "huang_rhys_factor": null, "classical_barrier_to_nonradiative_capture_eV": null, "emission_peak_if_radiative_eV": null, "emission_width_at_300_K_eV": null}}, "ground_state": {"method": "r²SCAN", "program": "our DFT code", "energy_above_hull_meV_per_atom": 278, "magnetic_order": "none"}, "notes_on_the_results": {"notes": ["Charges from +3 to −1 were calculated, in a supercell of 80 atoms whose images lie 10.3 Å apart. There, at one mean-value k-point, away from Γ, VASP relaxed 27 defect structures with PBEsol, and then, with r²SCAN, the best at each charge that the defect held. A relaxation stops, often at its first step in the second functional, once it is predicted to gain under 4 meV more in the first or 8 meV in the second, and that gain is counted. One that runs out of steps may have up to 50 meV left. The size correction (after Kumagai and Oba) uses a static permittivity of 21.", "Aligned by the mean electrostatic potential, HSE06's valence-band top lies 0.89 eV below r²SCAN's, and its conduction-band bottom 0.08 eV above r²SCAN's, whose gap is 3.74 eV with the supercell's settings. Unless it is said below, a deep level stays put while those edges move, so its depth changes by that edge's shift.", "The formation energies and levels are from single points in our DFT code with r²SCAN, at the same k-point, on the structures that VASP relaxed: the perfect cell's and the defect's at charges of +3, +1, 0 and −1. The elements' energies are our DFT code's too, as the chemical potentials are. The structures, the spins, the orbitals that decide which states count and the relaxation that follows a capture are VASP's. So are r²SCAN's own gap and band edges above.", "At a charge of +1, with two unpaired electrons and 93% of the atoms' spin on one Co, it has 4 O at 1.87 Å, where Sr had 12 O at 2.59 Å (of which 8 O are now 2.81 to 3.35 Å away), and lies 1.0 Å off the site. At a charge of 0, with three unpaired electrons and 90% of the atoms' spin on one Co, it has 8 O at 2.08 to 2.68 Å, where Sr had 12 O at 2.59 Å (of which 4 O are now 3.10 Å away), and lies 0.7 Å off the site. At a charge of −1, with two unpaired electrons and 96% of the atoms' spin on one Co, it has 7 O at 2.14 to 2.68 Å, where Sr had 12 O at 2.59 Å (of which 5 O are now 2.87 to 3.09 Å away), and lies 0.5 Å off the site.", "At a charge of +3 it or the atoms near it can rearrange, but the best such structure that was found misses being stable by 0.14 eV where it comes nearest: it has 5 O at 1.78 to 2.01 Å, where Sr had 12 O at 2.59 Å (of which 7 O are now 2.83 to 3.37 Å away), and lies 0.9 Å off the site, and two O have formed a bond of 1.56 Å.", "These energies put the crystal 222 meV per atom above its competing phases of other formulas, so it is taken as level with them, which narrows the chemical potentials' range or fixes them.", "At a charge of +1 the defect can capture an electron from the conduction-band bottom, which frees 3.56 eV. The energy that the atoms then give to phonons is too sensitive to the small forces that were left on the initial structure, so it isn't given, and nor is what follows from it. Any error in HSE06's gap passes into these energies. Transitions within Co's own d or f shells weren't calculated.", "Where Co has a partly filled d or f shell, its levels are less sure, since r²SCAN misplaces such a shell. The spin isn't settled, since with four unpaired electrons the charge of +1 lies only about 0.15 eV higher than with two. At a charge of +3 a state with four unpaired electrons lay lowest in PBEsol, but had some of its charge in a band. So the one that was kept, with no unpaired electrons, may be an excited state, and that charge more stable than it seems.", "O₂ is taken as no richer than at 1000 K and 1 bar, and all else is at 0 K. No growth is in equilibrium with so unstable a crystal. Its own atoms' chemical potentials are on average 0.22 eV higher than those that are used, and one element's may be many times that, which would shift the formation energies, but not the levels.", "Only the nearest neighbours are listed, so longer bonds may be left out. HSE06 often makes so wide a gap too narrow, by a few tenths of an eV or, in the widest, by over 2 eV, so levels may lie further from one edge or both than is given, and one just inside the true gap may be missed. The edges' error also passes into the formation energies of charged states, and of those with a shallow or localised carrier.", "The remaining notes are on the crystal's structure and ground state.", "The crystal lies 278 meV per atom above another structure of this formula, a measured one (COD 2006166) in space group C2/c."]}, "run_times": {"this_property": ["Our DFT code, r²SCAN single point (5 atoms, 256 k-points): 5 s on 4 vCPUs (Intel Xeon Platinum 8259CL).", "Our DFT code, HSE06 single point with band energies (5 atoms, 5×5×5 k-mesh, bands at 1 k-point): 6 s on 16 vCPUs (AMD EPYC).", "Our DFT code, r²SCAN single point with band energies (5 atoms, 500 k-points, bands at 4 k-points): 5 s on 4 vCPUs (AMD EPYC).", "Our DFT code, r²SCAN DFPT Γ-point phonons, permittivity and Born charges with their ground state (5 atoms, 256 k-points, further k-points of its own for the field's response): 11 s on 4 vCPUs (AMD EPYC).", "pydefect, finite-size charge corrections, 28 runs: 2 to 3 s each on 4 vCPUs, summing to 64 s.", "Our DFT code, r²SCAN single point, 5 runs (80 atoms, 1 k-point): from 17 s to 65 s (spin-polarised, charged cell) on 4 vCPUs (Intel Xeon), summing to 4.0 min.", "Its runs, timed or not, include those on the perfect crystal, and any on an element, but not those behind its hull of competing phases."]}}